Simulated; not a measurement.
{"formula": "FeVCl6", "space_group": "C2/c", "property": "electric field gradients and quadrupole couplings", "method": {"name": "r²SCAN+U+rVV10 (U = 2.5 eV on Fe and 1 eV on V)", "program": "dft", "known_error": "In our tests on 74 crystals, none a known magnet or with a U, 83 quadrupole couplings lay typically 10% from the measured ones, but small ones can be far off, and in four salts with nearly degenerate d orbitals Fe's Mössbauer splittings were mostly 1.6 to 3 times too large."}, "notes": ["The gradients are for atoms at rest. Vzz is the tensor's principal value of largest size. A coupling is the size of eQVzz/h, for the isotope's tabulated quadrupole moment Q (Stone, IAEA, INDC(NDS)-0833, 2021). A site's number counts its element's sites in the structure's order.", "The gradients are those of the magnetic state, whose order, uneven filling of the orbitals or slight distortion can give a site a gradient or an asymmetry that the structure's symmetry forbids. Where it makes a site's atoms differ, the largest is given. An NQR line leaves out the hyperfine field of that order, which would split it.", "The remaining notes are on the crystal's structure and ground state.", "The crystal's structure is within 0.1 Å of space group P-31c.", "In our tests on five chlorides and bromides, the gap in r²SCAN with a U was up to 1.5 eV too narrow.", "r²SCAN+U+rVV10 can choose the wrong magnetic order, or give one to a crystal that really has none.", "With a U, an order of the d orbitals can distort a crystal far more than it really does."], "caution": "The crystal's structure or ground state is in some doubt; see the notes after the results.", "structure": {"cell": {"a": 6.077, "b": 10.506, "c": 11.591, "beta": 90.44}, "sites": [["Fe", "4e", 0, 0.0012, 0.25], ["V", "4e", 0, 0.3351, 0.25], ["Cl", "8f", 0.1413, 0.1677, 0.3689], ["Cl", "8f", 0.1772, 0.4889, 0.3675], ["Cl", "8f", 0.1782, 0.1561, 0.8669]], "relaxed_in": "r²SCAN+U+rVV10 (U = 2.5 eV on Fe and 1 eV on V)", "starting_structure": "a calculated one, made by putting other elements into a structure from the Materials Project or the Crystallography Open Database and relaxing it with the learned potential PET-OMat"}, "values": {"sites": {"Fe": {"Vzz_1e21_V_per_m2": 0.69, "asymmetry": 0.45}, "V": {"Vzz_1e21_V_per_m2": 7.27, "asymmetry": 0.51, "isotope": "51V", "quadrupole_coupling_size_MHz": 9.14, "highest_NQR_line_MHz": 1.9}, "Cl1": {"Vzz_1e21_V_per_m2": -10.5, "asymmetry": 0.38, "Vzz_axis": "at 88° to its shortest bond (to Fe)", "isotope": "35Cl", "quadrupole_coupling_size_MHz": 20.6, "highest_NQR_line_MHz": 10.6}, "Cl2": {"Vzz_1e21_V_per_m2": -9.44, "asymmetry": 0.44, "Vzz_axis": "at 88° to its shortest bond (to V)", "isotope": "35Cl", "quadrupole_coupling_size_MHz": 18.6, "highest_NQR_line_MHz": 9.61}, "Cl3": {"Vzz_1e21_V_per_m2": -10.1, "asymmetry": 0.44, "Vzz_axis": "at 89° to its shortest bond (to Fe)", "isotope": "35Cl", "quadrupole_coupling_size_MHz": 19.9, "highest_NQR_line_MHz": 10.3}}}, "ground_state": {"method": "r²SCAN+U+rVV10", "program": "dft", "energy_above_hull_meV_per_atom": 0, "magnetic_order": "antiferromagnetic"}, "notes_on_the_results": {"notes": ["By Löwdin's projections, Cl1's p orbital along the axis of Vzz holds 1.93 electrons, and the two across it 1.77 each on average; Cl2's p orbital along the axis of Vzz holds 1.91 electrons, and the two across it 1.77 each on average; Cl3's p orbital along the axis of Vzz holds 1.92 electrons, and the two across it 1.77 each on average. These counts move charge from anions to cations, so they compare only between sites with like neighbours, and to about 0.03 electron. In our tests an imbalance of under 0.2 electron followed the gradient poorly.", "The remaining notes are on the crystal's structure and ground state.", "The crystal's relaxation began in space group P-31c with 16 atoms in the primitive cell, and didn't keep that symmetry.", "The electrons with a U may settle in several states, and this is the lowest that a search found in this cell."]}, "run_times": {"this_property": ["r²SCAN+U+rVV10 single point with electric field gradients (16 atoms, 108 k-points, spin-polarised): 77 s on 16 vCPUs (Intel Xeon).", "r²SCAN+U+rVV10 single point (16 atoms, 108 k-points, spin-polarised): 66 s on 16 vCPUs (Intel Xeon).", "Together these used 38 vCPU-minutes."]}}